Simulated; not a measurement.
{"material": "Im-3m Cr(100) on Fm-3m ZrN(100)", "family": "joints between two conductors", "design": {"substrate": "ZrN", "film": "Cr", "fit": 1}, "method": "One abrupt interface between two stoichiometric slabs in vacuum, at 0 K, with the film strained to the substrate. Indices are on the axes of each space group's standard setting. Each crystal was relaxed beforehand in r²SCAN+rVV10 in VASP. The learned potential PET-MAD ranked its faces and endings, and with D3 chose the arrangement, and but for magnetic metals and some other magnets set the film's thinning and inner displacements and each slab's far face, which DFT holds as they are. r²SCAN+rVV10 in our DFT code (PAW, 480 eV, dipole correction) relaxed up to 6 Å on each side of the interface, and the same atoms of each slab alone, for up to three pairs of endings. The values are those of the pair with the highest work of separation less the cost of its two cuts, which is the potential's less what the bare slabs gain in DFT.", "check_against_measurements": {"summary": "The works were compared with published values for 30 pairs. The 6 pairs of solid elements, whose values rest on estimated surface energies, were 0.27 J/m² off (root mean square), but the 24 of a metal on a carbide, nitride or boride, mostly measured as liquid drops and then raised by 28% (the median by which the solid metals' calculated surface energies exceed their liquids' measured surface tensions), were 1.3 J/m² too high on average, and their differences hardly beat predicting none (1.15 against 1.26 J/m²). The work functions of 41 faces, nearly all of elements, were 0.31 eV off, and 0.11 eV too low on average. Works between other compounds, and the distance, are unchecked. About a fifth of the library was added after this comparison: most of its magnets, ordered alloys and semimetals, every crystal of over 24 atoms, and those with Pr, Nd or a noble gas.", "properties": {"work of separation": {"bar": "missed, with an error in a change of 1.18 J/m², against a bar of 0.45 and 1.44 for predicting no change", "least_change_taken_as_resolved": "1.45 J/m²"}, "contact potential": {"bar": "missed, with an error in a change of 0.41 eV, against a bar of 0.30 and 0.82 for predicting no change", "least_change_taken_as_resolved": "0.45 eV"}}}, "warnings": ["r²SCAN makes chromium's moments several times too large, and its real order is a spin-density wave, so these values needn't be real chromium's.", "Chromium's calculated lattice constant is 2.3% over the measured one, so the strains aren't real chromium's.", "Nothing tests how far the two crystals would react in time, or whether this interface could be grown. Other faces, endings or oxygen contents can give very different values."], "substrate": {"formula": "ZrN", "space_group": "Fm-3m", "lattice_lengths_A": [4.58, 4.58, 4.58], "face": "(100)", "cells_in_the_ending": 1, "outer_planes_before_relaxing": "ZrN, ZrN at 2.3 Å", "on_the_relaxed_bare_face": "each element's outermost atom lies at a depth of 0.0 Å for N and 0.2 Å for Zr", "bare_work_function_eV": 2.17}, "film": {"formula": "Cr", "space_group": "Im-3m", "lattice_lengths_A": [2.951, 2.951, 2.951], "face": "(100)", "cells_in_the_ending": 1, "outer_planes_before_relaxing": "Cr, Cr at 1.5 Å, Cr at 3.0 Å", "space_group_note": "The group is that without the spins. The cell was relaxed in a magnetic order of lower symmetry.", "note": "The lattice lengths are the unstrained crystal's, and the bare levels the strained film's.", "bare_work_function_eV": 3.82}, "fit": "5 cells of Cr(100) on 4 of ZrN(100), with [02-1] along [011], in 42.0 Å² and 88 atoms; the film is strained by −1.8% and −1.8% in the plane and +2.0% along its normal", "values": {"work_of_separation_J_per_m2": 1.82, "shortest_distance_across_A": 2.21, "contact_potential_eV": 1.66}, "standard_errors": {}, "definitions": {"work_of_separation_J_per_m2": "The energy to part the interface into two relaxed slabs, with the film still strained.", "shortest_distance_across_A": "The shortest distance between an atom of the substrate and one of the film.", "contact_potential_eV": "The film's work function less the substrate's, on the bare faces that join."}, "search": ["the learned potential PET-MAD, with D3's dispersion, relaxed 32 placings, and has a work of separation of 2.12 J/m² for this one", "ZrN ends, before relaxing and in one cell of its face, in ZrN, ZrN at 2.3 Å", "Cr ends, before relaxing and in one cell of its face, in Cr, Cr at 1.5 Å, Cr at 3.0 Å", "the potential has no spin, and was given V in place of Cr", "in the search, magnetic Cr kept its bulk's structure throughout"], "other_endings": [], "bonding": "shortest distance across 2.21 Å (Cr–N, the film's atom first); contacts within 1.17 times their covalent radii and 0.7 Å of both atoms' shortest: Cr–N 2.4 per nm² at 2.21 Å, Cr–Zr 19.1 per nm² at 2.85–3.40 Å", "magnetism": ["bulk Cr is antiferromagnetic, with 2.7 µB on Cr, which came lowest from 3 collinear starts in VASP's r²SCAN before it was relaxed, by 293 meV for each magnetic atom; longer and non-collinear orders weren't tried, and the real crystal's may differ", "in our DFT code's spheres, which differ from VASP's, its magnetic atoms nearest the interface have 2.8 to 3.0 µB on Cr, against 3.2 µB on Cr at the bare face; inside the slab they have 2.4 µB on Cr", "Cr's cells are counted as magnetic ones, and its slab's moments needn't cancel", "with spins started as in the bulk, the joined cell has 1.5 µB, and its parts 0.0"], "moments_of_the_structures_atoms_bohr_magnetons": [0.01, -0.0, 0.01, 0.0, 0.0, 0.0, 0.01, -0.0, -0.0, 0.02, 0.06, 0.03, 0.01, -0.0, 0.01, 0.01, 0.01, 0.0, 0.01, -0.01, -0.02, 0.02, 0.06, -0.01, 0.01, -0.0, 0.01, 0.0, 0.01, 0.0, 0.01, 0.0, 0.0, 0.02, 0.06, 0.1, 0.01, -0.0, 0.01, 0.0, 0.0, 0.0, 0.01, -0.0, -0.0, 0.02, 0.06, 0.03, -3.25, 2.6, -2.41, 2.42, -2.34, 2.42, -2.37, 3.0, -3.25, 2.6, -2.41, 2.42, -2.34, 2.42, -2.37, 3.01, -3.25, 2.6, -2.41, 2.42, -2.34, 2.42, -2.37, 3.01, -3.25, 2.6, -2.41, 2.41, -2.35, 2.35, -2.37, 2.79, -3.25, 2.6, -2.43, 2.42, -2.37, 2.42, -2.41, 3.01], "structure": {"cell_A": [[6.477, 0.0, 0.0], [0.0, 6.477, 0.0], [0.0, 0.0, 38.4]], "symbols": "Zr N Zr N Zr N Zr N Zr N Zr N Zr N Zr N Zr N Zr N Zr N Zr N Zr N Zr N Zr N Zr N Zr N Zr N Zr N Zr N Zr N Zr N Zr N Zr N Cr Cr Cr Cr Cr Cr Cr Cr Cr Cr Cr Cr Cr Cr Cr Cr Cr Cr Cr Cr Cr Cr Cr Cr Cr Cr Cr Cr Cr Cr Cr Cr Cr Cr Cr Cr Cr Cr Cr Cr", "substrate_atoms": 48, "positions_from_the_learned_potential_A": [[1.62, 1.62, 7.26], [0.0, 3.24, 7.06], [6.48, 6.48, 9.44], [1.62, 1.62, 9.41], [1.62, 1.62, 11.72], [3.24, -0.0, 11.72], [0.0, 0.0, 14.01], [1.62, 1.62, 14.01], [1.62, 1.62, 16.29], [0.0, 0.01, 16.29], [6.37, 6.32, 18.54], [1.63, 1.62, 18.8], [1.62, 4.86, 7.26], [0.0, 0.0, 7.06], [6.48, 3.24, 9.44], [1.62, 4.86, 9.41], [1.62, 4.86, 11.72], [3.24, 3.24, 11.72], [-0.0, 3.24, 14.01], [1.62, 4.86, 14.01], [1.62, 4.86, 16.3], [6.47, 3.24, 16.29], [0.16, 3.14, 18.54], [1.62, 4.86, 18.62], [4.86, 1.62, 7.26], [3.24, 3.24, 7.06], [3.24, 6.48, 9.44], [4.86, 1.62, 9.41], [4.86, 1.62, 11.72], [6.48, 6.48, 11.72], [3.24, -0.0, 14.01], [4.86, 1.62, 14.01], [4.86, 1.62, 16.33], [3.25, 6.48, 16.29], [3.08, 0.1, 18.54], [4.86, 1.62, 18.6], [4.86, 4.86, 7.26], [3.24, 0.0, 7.06], [3.24, 3.24, 9.44], [4.86, 4.86, 9.41], [4.86, 4.86, 11.72], [6.48, 3.24, 11.72], [3.24, 3.24, 14.01], [4.86, 4.86, 14.01], [4.86, 4.86, 16.29], [3.24, 3.23, 16.29], [3.35, 3.4, 18.54], [4.86, 4.86, 18.79], [2.27, 0.33, 31.34], [2.92, 2.27, 29.84], [2.27, 0.33, 28.33], [2.92, 2.27, 26.83], [2.27, 0.33, 25.32], [2.92, 2.27, 23.82], [2.27, 0.33, 22.31], [2.92, 2.27, 20.81], [3.57, 4.21, 31.34], [4.22, 6.16, 29.84], [3.57, 4.21, 28.33], [4.22, 6.16, 26.83], [3.57, 4.21, 25.32], [4.22, 6.16, 23.82], [3.57, 4.21, 22.31], [4.22, 6.16, 20.81], [6.16, 5.51, 31.34], [0.33, 0.98, 29.84], [6.16, 5.51, 28.33], [0.33, 0.98, 26.83], [6.16, 5.51, 25.32], [0.33, 0.98, 23.82], [6.16, 5.51, 22.31], [0.33, 0.98, 20.81], [0.98, 2.92, 31.34], [1.63, 4.86, 29.84], [0.98, 2.92, 28.33], [1.63, 4.86, 26.83], [0.98, 2.92, 25.32], [1.63, 4.86, 23.82], [0.98, 2.92, 22.31], [1.63, 4.86, 20.81], [4.86, 1.62, 31.34], [5.51, 3.57, 29.84], [4.86, 1.62, 28.33], [5.51, 3.57, 26.83], [4.86, 1.62, 25.32], [5.51, 3.57, 23.82], [4.86, 1.62, 22.31], [5.51, 3.57, 20.81]], "relaxed_positions_A": [[1.62, 1.62, 7.26], [0.0, 3.24, 7.06], [6.48, 6.48, 9.44], [1.62, 1.62, 9.41], [1.62, 1.62, 11.72], [3.24, 0.0, 11.72], [0.0, 0.0, 14.01], [1.62, 1.62, 14.01], [1.62, 1.62, 16.29], [-0.0, -0.0, 16.36], [6.4, 6.42, 18.62], [1.62, 1.62, 18.54], [1.62, 4.86, 7.26], [0.0, 0.0, 7.06], [6.48, 3.24, 9.44], [1.62, 4.86, 9.41], [1.62, 4.86, 11.72], [3.24, 3.24, 11.72], [0.0, 3.24, 14.01], [1.62, 4.86, 14.01], [1.62, 4.86, 16.31], [6.48, 3.24, 16.36], [0.06, 3.17, 18.62], [1.62, 4.86, 18.69], [4.86, 1.62, 7.26], [3.24, 3.24, 7.06], [3.24, 6.48, 9.44], [4.86, 1.62, 9.41], [4.86, 1.62, 11.72], [6.48, 6.48, 11.72], [3.24, 0.0, 14.01], [4.86, 1.62, 14.01], [4.86, 1.62, 16.29], [3.24, 6.48, 16.36], [3.18, 0.08, 18.62], [4.86, 1.62, 18.47], [4.86, 4.86, 7.26], [3.24, 0.0, 7.06], [3.24, 3.24, 9.44], [4.86, 4.86, 9.41], [4.86, 4.86, 11.72], [6.48, 3.24, 11.72], [3.24, 3.24, 14.01], [4.86, 4.86, 14.01], [4.86, 4.86, 16.29], [3.24, 3.24, 16.36], [3.31, 3.29, 18.62], [4.86, 4.86, 18.53], [2.29, 0.34, 31.6], [2.94, 2.28, 30.1], [2.29, 0.34, 28.59], [2.94, 2.28, 27.09], [2.29, 0.34, 25.61], [2.93, 2.28, 24.14], [2.3, 0.31, 22.61], [2.94, 2.23, 21.23], [3.59, 4.23, 31.6], [4.23, 6.17, 30.1], [3.59, 4.23, 28.59], [4.23, 6.17, 27.09], [3.58, 4.23, 25.61], [4.24, 6.16, 24.14], [3.56, 4.22, 22.61], [4.29, 6.16, 21.23], [6.18, 5.52, 31.6], [0.35, 0.99, 30.1], [6.18, 5.52, 28.59], [0.35, 0.99, 27.09], [6.18, 5.52, 25.61], [0.36, 0.99, 24.14], [6.2, 5.53, 22.6], [0.36, 1.04, 21.22], [1.0, 2.93, 31.6], [1.64, 4.87, 30.1], [1.0, 2.93, 28.59], [1.64, 4.87, 27.09], [1.0, 2.93, 25.61], [1.64, 4.87, 24.1], [0.99, 2.96, 22.61], [1.64, 4.87, 20.9], [4.88, 1.63, 31.6], [5.53, 3.58, 30.1], [4.88, 1.63, 28.59], [5.53, 3.58, 27.09], [4.88, 1.63, 25.62], [5.52, 3.59, 24.14], [4.88, 1.63, 22.67], [5.47, 3.58, 21.23]], "largest_force_eV_per_A": 0.046}, "run_times": ["structure search with the learned potential PET-MAD and D3 (88 atoms): 93 s on 16 vCPUs (AMD EPYC).", "r²SCAN+rVV10 relaxation of a slab in our DFT code, 3 runs (40 to 88 atoms): 68 to 2,285 s each on 16 vCPUs (Intel Xeon).", "r²SCAN+rVV10 single point of a slab in our DFT code (88 atoms): 399 s on 60 vCPUs (Intel Xeon).", "r²SCAN+rVV10 single point of a slab in our DFT code, 2 runs (40 to 48 atoms): 40 to 66 s each on 16 vCPUs (Intel Xeon)."]}